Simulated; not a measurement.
{"formula": "SrCuIn2", "space_group": "Cmcm", "property": "Bader charges", "method": {"name": "r²SCAN, with Bader's analysis of the density", "program": "our DFT code", "known_error": "In our tests on over 100 crystals, our DFT code's and VASP's mean charges of an element differed by 0.01 e in the median, and by about 0.3 e at most, in perchlorates, where our DFT code's match a calculation with all the electrons."}, "notes": ["A Bader charge is not an oxidation state: in a salt it's usually smaller, and in an alloy it also counts how the atoms share the space.", "Our own script averages the atoms' charges, and gives any maximum of the density on a bond between two like atoms of a non-metal or metalloid to those atoms.", "Electrons between the atoms, as in an electride, count as an atom's unless the density has a maximum there."], "structure": {"cell": {"a": 4.407, "b": 11.649, "c": 7.679}, "sites": [["Sr", "4c", 0, 0.053, 0.25], ["Cu", "4c", 0, 0.7753, 0.25], ["In", "8f", 0, 0.3404, 0.0553]], "relaxed_in": "r²SCAN", "starting_structure": "a calculated one from the Alexandria database"}, "values": {"mean_charges_e": {"Sr": 1.35, "Cu": -0.6, "In": -0.37}, "mean_basin_volumes_Å3": {"Sr": 20.7, "Cu": 19.4, "In": 29.2}}, "ground_state": {"method": "r²SCAN", "program": "our DFT code", "energy_above_hull_meV_per_atom": 75, "magnetic_order": "none"}, "run_times": {"this_property": ["Our DFT code, r²SCAN single point with Bader charges (8 atoms, 540 k-points): 34 s on 4 vCPUs (AMD EPYC)."]}}